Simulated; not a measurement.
{"formula": "HgTe", "space_group": "F-43m", "property": "relaxed structure and ground state", "method": {"name": "vdW-DF3-opt2", "program": "VASP 6.6.1", "in_general": "The crystal is relaxed with density functional theory in VASP, a plane-wave PAW code, using vdW-DF3-opt2, a nonlocal van der Waals functional, with spin. DFT starts from a learned potential's guess (PET-MAD or PET-OMat) where that lies near the starting structure, and from the starting structure too where the guess goes far. A few collinear magnetic orders are tried wherever a moment survives, and the relaxation keeps the starting symmetry unless such an order lowers it. All this is at 0 K, for perfectly ordered crystals, without zero-point energy, spin–orbit coupling or a Hubbard U. VASP gives the energies, forces and stresses, and our own optimiser moves the atoms and the cell, with the stress corrected for the finite cutoff."}, "values": {"volume_Å3_per_atom": 35.57, "density_g_per_cm3": 7.66, "formation_energy_eV_per_atom": -0.078, "band_gap_eV": 0.0, "magnetic_order": "none"}, "structure": {"cell": {"a": 6.577}, "sites": [["Hg", "4a", 0, 0, 0], ["Te", "4c", 0.25, 0.25, 0.25]], "relaxed_in": "vdW-DF3-opt2", "starting_structure": "a measured one from the Crystallography Open Database", "before_relaxation": {"space_group": "F-43m", "cell": {"a": 6.46}, "sites": [["Hg", "4a", 0, 0, 0], ["Te", "4c", 0.25, 0.25, 0.25]]}}, "measured": ["Measured at an unlisted temperature: a = 6.460 Å (Delves and Lewis, Journal of Physics and Chemistry of Solids 24, 549, 1963; COD 1537778). The relaxed volume is 5.5% larger."], "notes_on_the_results": {"notes": ["Relaxed HgTe: space group F-43m, 2 atoms in the primitive cell, 35.57 Å³ per atom, 7.66 g/cm³", "Neighbours: Hg has 4 Te at 2.85 Å [HgTe₄ tetrahedron]. Te has 4 Hg at 2.85 Å.", "Formation energy: −0.078 eV per atom, from bcc Hg (space group Im-3m; vdW-DF3-opt2 puts this form 17 meV per atom lower than α-Hg) and trigonal Te (space group P3_121).", "Magnetism: no moments. No lower state came from starting with parallel spins.", "Band gap (vdW-DF3-opt2): none, or under 0.05 eV, as the valence and conduction bands touch or nearly do. The density of states at the Fermi level, averaged over about 0.1 eV, is under 0.02 per eV per atom."]}, "run_times": {"this_calculation": ["VASP, vdW-DF3-opt2 single point, 3 runs (2 atoms, light settings): from 11 s (8×8×8 k-mesh) to 20 s (4×4×4 k-mesh, spin-polarised) on 16 vCPUs (AMD EPYC), summing to 50 s.", "The learned potential PET-OMat, finite-difference Hessian to precondition DFT's relaxation, 2 runs (2 atoms): 8 s each on 4 vCPUs (AMD EPYC).", "VASP, vdW-DF3-opt2 relaxation, 2 runs (2 atoms, 3 steps): 59 s (9×9×9 k-mesh) and 83 s (12×12×12 k-mesh) on 16 vCPUs (AMD EPYC).", "VASP, vdW-DF3-opt2 single point with band energies (2 atoms, 9×9×9 k-mesh, bands at 256 k-points): 48 s on 16 vCPUs (AMD EPYC).", "Together these used 65 vCPU-minutes."]}}